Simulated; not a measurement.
{"formula": "PbAuF4", "space_group": "P-1", "property": "Bader charges", "method": {"name": "r²SCAN+rVV10, with Bader's analysis of the density", "program": "our DFT code", "known_error": "In our tests on over 100 crystals, our DFT code's and VASP's mean charges of an element differed by 0.01 e in the median, and by about 0.3 e at most, in perchlorates, where our DFT code's match a calculation with all the electrons."}, "notes": ["Sites are numbered by element in the order of the structure's list, and are given only where an element's atoms differ by 0.05 e or more.", "A Bader charge is not an oxidation state: in a salt it's usually smaller, and in an alloy it also counts how the atoms share the space.", "Our own script averages the atoms' charges, and gives any maximum of the density on a bond between two like atoms of a non-metal or metalloid to those atoms.", "The values leave out spin–orbit coupling.", "The remaining notes are on the crystal's structure and ground state.", "In our tests on compounds of Rh, Ir, Pd, Pt or Au with oxygen or a halogen, the gap in r²SCAN+rVV10 was typically 30 to 50% narrower than HSE06's, which may itself be too wide."], "caution": "The crystal's structure or ground state is in some doubt; see the notes after the results.", "values": {"mean_charges_e": {"Pb": 1.65, "Au": 1.06, "F": -0.68}, "charges_of_unlike_sites_e": {"F1": -0.69, "F2": -0.63, "F3": -0.77, "F4": -0.62}, "mean_basin_volumes_Å3": {"Pb": 20.5, "Au": 18.9, "F": 13.9}}, "structure": {"cell": {"a": 4.395, "b": 6.888, "c": 7.069, "alpha": 68.15, "beta": 74.3, "gamma": 78.77}, "sites": [["Pb", "2i", -0.1105, 0.348, 0.3504], ["Au", "2i", 0.3403, 0.0365, 0.8655], ["F", "2i", 0.0734, 0.0763, 0.6488], ["F", "2i", 0.1207, 0.2945, 0.9167], ["F", "2i", 0.3006, 0.501, 0.3869], ["F", "2i", 0.5333, 0.7814, 0.8074]], "relaxed_in": "r²SCAN+rVV10", "starting_structure": "a calculated one from the Alexandria database"}, "ground_state": {"method": "r²SCAN+rVV10", "program": "our DFT code", "energy_above_hull_meV_per_atom": 18, "magnetic_order": "none"}, "notes_on_the_results": {"notes": ["The remaining notes are on the crystal's structure and ground state.", "The crystal's relaxation moved far from the starting structure.", "The crystal's strongest bonds, judged by their lengths, formed layers before its relaxation, and now form a three-dimensional network.", "Started from a learned potential's guess instead, DFT relaxes the crystal into another form, with space group P-1 and 15.81 Å³ per atom, which is 13 meV per atom lower, and which the energy above the hull doesn't count."]}, "run_times": {"this_property": ["Our DFT code, r²SCAN+rVV10 single point with Bader charges (12 atoms, 225 k-points): 31 s on 16 vCPUs (Intel Xeon)."]}}